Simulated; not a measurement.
{"formula": "Ba2Ni7F18", "space_group": "P-1", "property": "vacancy", "of": {"defect": "Ni vacancy", "site": ["Ni", "2i", 0.3948, 0.2786, 0.3825], "charge": 0}, "method": {"name": "r²SCAN+U (U = 2.4 eV on Ni) supercell, relaxed in a fixed cell", "program": "dft", "known_error": ""}, "notes": ["It is in a ferrimagnetic supercell of 108 atoms that repeats every 10.4 Å.", "With a U, the energy of elemental Ni has a shift that is fitted to measured formation enthalpies.", "In the compound the chemical potential of Ni is at most its element's, and wherever it is lower, the vacancy costs less by as much.", "Only the neutral defect was calculated, though in a crystal with a gap a charged one may cost less.", "An element's sites are numbered in the order in which the structure lists them.", "The remaining notes are on the crystal's structure and ground state.", "In our tests on five chlorides and bromides, the gap in r²SCAN with a U was up to 1.5 eV too narrow. We have tested no fluoride, whose gap may be several eV too narrow.", "r²SCAN+U can choose the wrong magnetic order, or give one to a crystal that really has none."], "caution": "Some of these results are doubtful; see the notes after them.", "values": {"formation_energy_with_its_atom_put_in_its_element_eV": 6.37, "element_as": "Ni's fitted energy", "change_of_net_moment_muB": null}, "structure": {"cell": {"a": 6.922, "b": 7.225, "c": 7.446, "alpha": 94.44, "beta": 93.24, "gamma": 115.76}, "sites": [["Ba", "2i", 0.3132, 0.6928, 0.1339], ["Ni", "1a", 0, 0, 0], ["Ni", "2i", 0.1818, 0.3848, 0.6962], ["Ni", "2i", 0.1903, 0.8769, 0.6823], ["Ni", "2i", 0.3948, 0.2786, 0.3825], ["F", "2i", 0.0807, 0.2833, 0.929], ["F", "2i", 0.0964, 0.1249, 0.2602], ["F", "2i", 0.0986, 0.6055, 0.7796], ["F", "2i", 0.1084, 0.7717, 0.4257], ["F", "2i", 0.283, 0.0077, 0.9436], ["F", "2i", 0.2953, 0.1754, 0.6212], ["F", "2i", 0.318, 0.5128, 0.4727], ["F", "2i", 0.4802, 0.5615, 0.8232], ["F", "2i", 0.4957, 0.9224, 0.6812]], "relaxed_in": "r²SCAN+U (U = 2.4 eV on Ni)", "starting_structure": "a measured one from the Crystallography Open Database"}, "ground_state": {"method": "r²SCAN+U", "program": "dft", "energy_above_hull_meV_per_atom": 0, "magnetic_order": "ferrimagnetic"}, "notes_on_the_results": {"notes": ["Of the sites that DFT relaxed, the cheapest is Ni4.", "Relaxing moves the nearest atoms: 6 F by 0.17 Å outwards on average.", "The crystal's gap in r²SCAN+U is 4.80 eV, and the vacancy leaves 1.0 empty states in it, about 0.3 eV above the valence band, and 1.0 empty states in it, about 0.8 eV above the valence band, and 1.0 empty states in it, about 2.4 eV above the valence band, and 1.0 empty states in it, about 3.1 eV above the valence band, and 1.0 empty states in it, about 3.6 eV above the valence band, and 1.0 empty states in it, about 4.0 eV above the valence band. Further empty levels lie down to about 0.1 eV under the conduction band, and its filled levels lie up to about 0.3 eV above the valence band.", "If Ni's charge in the crystal is +2, as was assumed, its vacancy leaves two holes. A U can hold them on single atoms, so relaxations were started with them on chosen atoms, and with none chosen. In the lowest, they go partly to 1 Ni at 3.0 Å and 1 Ni at 3.6 Å from the empty site. The moment within those atoms' spheres is 0.9 to 1.3 μB, against 1.7 in the crystal. Of the four starts, one ended in that state. The start on 1 Ni at 3.0 Å and 1 Ni at 3.1 Å ended with them partly on 1 Ni at 3.0 Å, 0.03 eV higher, and with a net moment of 4.0 μB in the cell against the lowest's 5.6. The start on 1 Ni at 4.7 Å and 1 Ni at 5.5 Å ended with them partly on 1 Ni at 3.0 Å, 0.03 eV higher, and with a net moment of 4.3 μB in the cell against the lowest's 5.6. The start with none chosen ended with them partly on 1 Ni at 3.0 Å, 0.17 eV higher. No start put a lone hole on a single anion. Other placements may be lower.", "A learned potential (PET-OMat) gave DFT its first guesses, and found no other low minimum by pushing the atoms around this vacancy. Two further starting structures for DFT, on one of the sites, had a new bond between two of the vacancy's anions. Those gave no clearly lower form. Also relaxed: Ni4 from a starting structure with bonded anions, 0.03 eV higher (its largest move is F's 0.31 Å); Ni1, 0.29 eV higher (its largest move is F's 0.26 Å); Ni2, 0.30 eV higher (its largest move is F's 0.28 Å); Ni3, 0.60 eV higher.", "The net moment changed by −2.42 μB, which can't be trusted, since so small a cell shares the vacancy's electrons or holes between the two spins."]}, "run_times": {"this_property": ["The learned potential PET-OMat, relaxations of a supercell with a vacancy (107 atoms, 4 defect positions): 2.1 min on 16 vCPUs (AMD EPYC).", "r²SCAN+U relaxation in a fixed cell, 20 runs (8 k-points, spin-polarised): from 3.6 min (107 atoms, 8 steps) to 22 min (107 atoms, 13 steps) on 16 vCPUs (Intel Xeon), summing to 3.9 h.", "r²SCAN+U single point, 4 runs (spin-polarised): from 26 s (27 atoms, 32 k-points) to 10 min (107 atoms, 18 k-points) on 16 vCPUs (Intel Xeon), summing to 17 min.", "Together these used 67 vCPU-hours.", "Its runs, timed or not, include those on the perfect crystal, but not any shared ones behind its element's energy."]}}